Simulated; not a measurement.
{"formula": "SrNi2Si2", "space_group": "Cmcm", "property": "surface energy and work function", "of": {"face": "(0 0 1)", "termination": "half a plane of Sr, with Si at 1.88 Å beneath it as cut"}, "method": {"name": "r²SCAN on a slab", "program": "dft", "known_error": "In our r²SCAN tests, work functions were 0.2 eV too low on average and up to 0.7 (37 faces of 16 crystals), and five elements' mean surface energies within 21% of measurement; compounds' are untested."}, "notes": ["The slab has no spin, so any moment that Ni would take up at the face is left out.", "The surface stress is rough: in our test on one face of a metal, it went from 0.8 to 1.9 N/m with the mesh and the thickness.", "The cut leaves half of one plane on each side, and a face that ends in a whole plane can have very different values.", "The slab is bare and stoichiometric. A learned potential (PET-OMat) chose its cut and starting positions, from which r²SCAN relaxed it. A reconstruction may have been missed, and no other thickness was tried."], "values": {"surface_energy_J_per_m2": 1.0, "work_function_eV": 1.68, "tensile_surface_stress_averaged_over_directions_N_per_m": 0.0, "outer_atoms_move_out_from_slab_middle_A": {"Sr": -0.3}}, "structure": {"cell": {"a": 6.401, "b": 5.305, "c": 10.607}, "sites": [["Sr", "4c", 0, 0.2061, 0.25], ["Ni", "8e", 0.2052, 0, 0], ["Si", "8f", 0, 0.31, 0.573]], "relaxed_in": "r²SCAN", "starting_structure": "a calculated one from the Open Quantum Materials Database", "slab": {"atoms": 20, "thickness_A": 10.6, "surface_cell": {"a": 5.31, "b": 6.4, "gamma": 90.0}}}, "ground_state": {"method": "r²SCAN", "program": "dft", "energy_above_hull_meV_per_atom": 0, "magnetic_order": "none"}, "notes_on_the_results": {"notes": ["The cut breaks 23.6 Sr–Ni (3.15 to 3.61 Å) and 11.8 Sr–Si (3.18 to 3.32 Å) bonds per nm², besides 17.7 Sr–Si (3.47 to 3.71 Å) contacts, for the two new faces together.", "Another cut of this face gives 1.08 J/m², as the mean of its two sides."]}, "run_times": {"this_property": ["The learned potential PET-OMat, first guess at the structure, which DFT may not use (10 atoms): 8 s on 4 vCPUs (Intel Xeon).", "The learned potential PET-OMat, screening and relaxations of candidate slabs, 3 runs (at most 112 atoms): from 55 s (1 face) to 6.5 min (13 faces) on 16 vCPUs, summing to 8.8 min.", "r²SCAN relaxation in a fixed cell, 4 runs (cell with vacuum): from 11 s (10 atoms, 81 k-points, 4 steps) to 47 s (40 atoms, 27 k-points, 6 steps) on 16 vCPUs (AMD EPYC), summing to 1.9 min.", "r²SCAN single point, 8 runs: from 12 s (10 atoms, 1,183 k-points) to 88 s (40 atoms, 65 k-points, cell with vacuum) on 16 vCPUs, summing to 4.3 min.", "Together these used 4.0 vCPU-hours.", "These runs were for 4 cuts of its faces together."]}}